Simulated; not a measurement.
{"formula": "Ac2Ti2O5S2", "space_group": "I4/mmm", "property": "relaxed structure and formation energy", "method": {"name": "r²SCAN", "program": "dft", "known_error": "On oxides and halides in our tests, it missed measured formation enthalpies by 0.07 eV per atom and volumes by 1% on average."}, "notes": ["A learned potential took the relaxation's first steps, and DFT finished it. No distortion of lower symmetry was looked for, except any that an order of spins or orbitals brings, so the crystal may be unstable against one.", "The values with spin–orbit coupling rest on a further run, with no atom moved. All the others leave it out.", "The hull is built from a list of measured and predicted phases of these elements, in the same method. Most of those were relaxed by a learned potential and then loosely by DFT, which in a few left the potential's cell as it was.", "In our tests the cohesive energies of 22 transition metals missed by 0.4 eV per atom on average, and a compound carries its elements' errors in proportion.", "A label such as O1 counts that element's sites, in the structure's order.", "Our list of phases has no other structure of this formula, so none was compared.", "Actinium has no stable isotope, so this crystal is radioactive.", "The gap in r²SCAN is typically 20 to 30% too narrow, by our tests.", "With spin–orbit coupling a gap in r²SCAN is usually too narrow, so it needn't be nearer the real one than the gap without."], "structure": {"cell": {"a": 3.971, "c": 23.92}, "sites": [["Ac", "4e", 0, 0, 0.3368], ["Ti", "4e", 0, 0, 0.0747], ["O", "2a", 0, 0, 0], ["O", "8g", 0, 0.5, 0.0914], ["S", "4e", 0, 0, 0.2009]], "relaxed_in": "r²SCAN", "before_relaxation": {"source": "a guess, made by putting other elements into another crystal's structure, and relaxing or resizing it with learned potentials", "space_group": "I4/mmm", "cell": {"a": 3.954, "c": 24.059}, "sites": [["Ac", "4e", 0, 0, 0.3379], ["Ti", "4e", 0, 0, 0.0743], ["O", "2a", 0, 0, 0], ["O", "8g", 0, 0.5, 0.0922], ["S", "4e", 0, 0, 0.2001]]}}, "values": {"formation_energy_eV_per_atom": -3.13, "energy_above_hull_meV_per_atom": 65, "cohesive_energy_eV_per_atom": 6.45, "band_gap_eV": 1.2, "gap_is_direct": true, "least_direct_gap_eV": 1.2, "density_g_per_cm3": 6.11, "volume_Å3_per_atom": 17.14, "magnetic_order": "none", "formation_energy_with_spin_orbit_eV_per_atom": -3.128, "band_gap_with_spin_orbit_eV": 1.02, "least_direct_gap_with_spin_orbit_eV": 1.02, "dimensions_of_bonding": 3, "is_polar": false, "nearest_neighbours_Å": {"Ti–O": 1.79, "Ac–O": 2.63, "Ac–S": 2.95}, "neighbours": {"Ac": "4 O at 2.63 Å and 5 S (4 at 2.95 and 1 at 3.25 Å)", "Ti": "5 O (1 at 1.79 and 4 at 2.03 Å) and 1 S at 3.02 Å [TiO₅S octahedron, uneven bonds, angles 79 to 101°]", "O1": "2 Ti at 1.79 Å (180° apart)", "O2": "2 Ti at 2.03 Å (157° apart) and 2 Ac at 2.63 Å", "S": "5 Ac (4 at 2.95 and 1 at 3.25 Å) and 1 Ti at 3.02 Å"}, "shortest_distances_of_other_pairs_Å": {"Ac–Ti": 3.52, "Ti–Ti": 3.57, "Ac–Ac": 3.97}, "lowest_mixture_of_other_formulas": [{"formula": "Ac2Ti4O11", "space_group": "C2/c", "share_of_atoms": 0.515, "formation_energy_eV_per_atom": -3.536, "structure_is_by_analogy": true}, {"formula": "Ac2S3", "space_group": "Pnma", "share_of_atoms": 0.303, "formation_energy_eV_per_atom": -2.536, "structure_is_by_analogy": true}, {"formula": "TiO2", "space_group": "I4_1/amd", "share_of_atoms": 0.182, "formation_energy_eV_per_atom": -3.326, "structure_is_from": "the Materials Project"}], "energy_above_that_mixture_meV_per_atom": 65}, "notes_on_the_results": {"notes": ["Through its 4 O and 5 S, Ac shares faces with 4 Ac and 4 Ti, edges with 4 Ac, and corners with 4 Ac and 1 Ti. Through its 5 O and 1 S, Ti shares faces with 4 Ac, and corners with 1 Ac and 5 Ti (Ti–O–Ti 157 to 180°).", "The formation energy is relative to fcc Ac, ω-Ti (lower in r²SCAN than its usual form), O₂ molecules and orthorhombic S₈.", "The TiO₂ in the mixture lies 14 meV per atom below its usual form, which is in space group P4_2/mnm (COD 9001681).", "The relaxed crystal is itself among the listed phases, one built by analogy with a form of Pr₂Ti₂O₅S₂.", "No moments survive from a start with parallel spins.", "The band gap is direct, at the zone-boundary point k = (0, 0, 1). The conduction bands are as low at Γ, to within 0.01 eV. Here k is in the reciprocal axes of the conventional cell."]}, "run_times": {"relaxation_and_ground_state": ["The learned potential PET-MAD, first guess at the structure, which DFT may not use (11 atoms): 10 s on 4 vCPUs (AMD EPYC).", "r²SCAN single point, 3 runs (11 atoms): from 10 s (49 k-points) to 34 s (49 k-points, spin-polarised) on 4 vCPUs (Intel Xeon), summing to 66 s.", "r²SCAN relaxation (11 atoms, 128 k-points, 7 steps): 81 s on 4 vCPUs (Intel Xeon).", "r²SCAN single point with band energies, 2 runs (11 atoms, 49 k-points): 12 s (bands at 6 k-points) and 19 s (bands at 48 k-points) on 4 vCPUs (Intel Xeon).", "r²SCAN+SOC single point with band energies (11 atoms, 49 k-points, bands at 8 k-points): 90 s on 4 vCPUs (Intel Xeon).", "r²SCAN+SOC single point with band energies (11 atoms, 49 k-points, with a search for the band edges over many further k-points): 1.9 min on 16 vCPUs (Intel Xeon).", "Together these used 49 vCPU-minutes."]}}